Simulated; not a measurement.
{"formula": "BaSr2CaNi", "space_group": "P4/mmm", "property": "magnetic ground state among collinear orders", "method": {"name": "r²SCAN", "program": "dft", "known_error": "On metals of V to Ni other than oxides and halides in our tests, it told rightly whether a magnet has a net moment or is an antiferromagnet in 82 of 96, made strong magnets' net moments 14% too large on average, and gave moments to 13 of 22 that have no magnetic order. Its competing phases and elements may have used any of our builds. Put on one zero, their energies agreed within 0.13 meV per atom in nine of ten, but about one magnetic run in fifty ended in another state."}, "notes": ["The moments are spins alone, and a site's is that within a sphere whose radius is about 0.4 of its atom's shortest bond.", "Moments that are too large can reverse the polarisation's sign, as they do in iron.", "In our tests r²SCAN made most magnetic metals' net moments too large, a few by over half. A weak moment can be several times too large, and even a large one may not be real."], "caution": "Some of these results are doubtful; see the notes after them.", "values": {"magnetic_order": "ferromagnetic", "kind_of_order_is_decided_in_this_method": true, "net_moment_μB_per_formula_unit": 0.46, "magnetisation_T": 0.025, "site_moments_μB": {"Ba": 0.15, "Ca": -0.03, "Ni": 0.36}, "spin_polarisation_at_fermi_level_percent": -47, "list_of_orders": [{"order": "parallel spins", "energy_meV_per_magnetic_atom": 0}, {"order": "no moments", "energy_meV_per_magnetic_atom": 46}]}, "structure": {"cell": {"a": 6.035, "c": 5.836}, "sites": [["Ba", "1a", 0, 0, 0], ["Sr", "2e", 0, 0.5, 0.5], ["Ca", "1c", 0.5, 0.5, 0], ["Ni", "1d", 0.5, 0.5, 0.5]], "relaxed_in": "r²SCAN", "starting_structure": "a calculated one from the Alexandria database"}, "ground_state": {"method": "r²SCAN", "program": "dft", "energy_above_hull_meV_per_atom": 93}, "notes_on_the_results": {"notes": ["By their coarse meshes of k-points, the list's energies can be several meV off.", "The polarisation is averaged over about 0.1 eV, and is negative since it favours the minority spin.", "This is the lowest state found from eight collinear starts. The list's distances and energies, per Ni, are from rougher runs with fewer k-points, on the structure relaxed from parallel spins. With the two compared states relaxed and with the full k-points, the best other state lies 42 meV per Ni higher."]}}